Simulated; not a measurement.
{"formula": "NbWS4", "space_group": "Pm", "property": "one free layer's structure and bands, and the energy to peel it off the crystal", "method": {"name": "r²SCAN+rVV10", "program": "dft", "known_error": "In our tests its exfoliation energies lay within the wide scatter of measurements for three crystals and 35% under the one measurement for a fourth, and of gapless layers only graphene has been compared, whose work function it put 0.3 eV too low."}, "notes": ["The layer's values leave out spin–orbit coupling.", "The shortest contact between the crystal's layers is S–S.", "The layer was relaxed with about 14 Å of vacuum between its images, keeping its symmetry, and wasn't tested for distortions or unstable vibrations. Its cell is converged to about 0.3% by its stress, with any steps made between relaxations in fixed cells.", "The space group and the ground state are the bulk crystal's, as are the sizes of the errors in the later notes, though their warnings about the method hold for the layer too."], "structure": {"free_layer": {"layer_group_in_its_standard_setting": "pm2m", "cell": {"a": 3.26, "b": 5.662, "gamma": 90.0}, "columns": ["element", "x", "y", "height_Å"], "atoms": [["Nb", 0.0, 0.0829, 0.0], ["W", 0.5, 0.5935, 0.0], ["S", 0.5, 0.9168, -1.564], ["S", 0.0, 0.4279, -1.526], ["S", 0.0, 0.4279, 1.526], ["S", 0.5, 0.9168, 1.564]], "relaxed_in": "r²SCAN+rVV10"}, "bulk_crystal": {"cell": {"a": 5.662, "b": 3.26, "c": 6.361, "beta": 107.26}, "sites": [["Nb", "1a", 0, 0, 0], ["W", "1b", 0.4893, 0.5, -0.0003], ["S", "1a", 0.5717, 0, 0.7486], ["S", "1a", 0.7389, 0, 0.2506], ["S", "1b", 0.08, 0.5, 0.7417], ["S", "1b", 0.252, 0.5, 0.2571]], "relaxed_in": "r²SCAN+rVV10", "starting_structure": "a calculated one, made by putting other elements into a structure from the Materials Project or the Crystallography Open Database and relaxing it with the learned potential PET-OMat"}}, "values": {"exfoliation_energy_meV_per_Å2": 24.8, "exfoliation_energy_meV_per_atom": 76, "layer_band_gap_eV": 0.0, "layer_states_at_fermi_level_per_eV_per_atom": 0.37, "layer_work_function_eV": 6.09, "layer_magnetic_order": "none", "layer_thickness_between_outermost_nuclei_Å": 3.13, "layer_strain_when_freed_percent": 0.0, "layer_spacing_in_the_crystal_Å": 6.07, "shortest_contact_between_layers_Å": 3.5}, "ground_state": {"method": "r²SCAN+rVV10", "program": "dft", "energy_above_hull_meV_per_atom": 14, "magnetic_order": "none"}, "run_times": {"this_property": ["r²SCAN+rVV10 single point, 8 runs (6 atoms): from 22 s (170 k-points, spin-polarised, cell with vacuum) to 66 s (1,870 k-points) on 4 vCPUs, summing to 5.7 min.", "r²SCAN+rVV10 relaxation in a fixed cell (6 atoms, 170 k-points, cell with vacuum, 5 steps): 11 s on 16 vCPUs (Intel Xeon 6975P-C).", "r²SCAN+rVV10 relaxation in a fixed cell, 2 runs (6 atoms, 170 k-points, cell with vacuum, 5 steps): 28 to 51 s each on 4 vCPUs.", "r²SCAN+rVV10 single point (6 atoms, 170 k-points, cell with vacuum): 23 s on 4 vCPUs (AMD EPYC).", "r²SCAN+rVV10 single point with band energies (6 atoms, 170 k-points, bands at 160 k-points, cell with vacuum): 10 s on 16 vCPUs (AMD EPYC).", "Together these used 35 vCPU-minutes."]}}